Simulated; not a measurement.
{"formula": "Ca2ScInO5", "space_group": "Cmc2_1", "property": "lattice thermal conductivity", "of": {"temperature_K": 300}, "method": {"name": "harmonic phonons by finite displacements in r²SCAN", "program": "Our DFT code for the forces and phonopy 4.13 for the interpolation, with our own scripts for the force constants and sums", "known_error": "In our tests of r²SCAN, 11 of 136 crystals with a measured structure had an imaginary mode, and in 7 crystals whose lowest mode was at 20i to 73i cm⁻¹, VASP's lay within 9 cm⁻¹ of it."}, "notes": ["Wavevectors q are in the reciprocal axes of the conventional cell. After ≡ comes the shortest equivalent one.", "The remaining notes are on the crystal's structure and ground state.", "The gap in r²SCAN is typically 20 to 30% too narrow, by our tests."], "values": {"conductivity_W_per_m_K": null}, "structure": {"cell": {"a": 3.357, "b": 13.071, "c": 11.051}, "sites": [["Ca", "4a", 0, 0.0868, 0], ["Ca", "4a", 0, 0.1494, 0.4036], ["Sc", "4a", 0, 0.4632, 0.2192], ["In", "4a", 0, 0.2352, 0.6558], ["O", "4a", 0, 0.0686, 0.6255], ["O", "4a", 0, 0.2647, 0.0158], ["O", "4a", 0, 0.2973, 0.2769], ["O", "4a", 0, 0.3941, 0.6491], ["O", "4a", 0, 0.4888, 0.8898]], "relaxed_in": "r²SCAN", "starting_structure": "a calculated one from the Alexandria database"}, "ground_state": {"method": "r²SCAN", "program": "our DFT code", "energy_above_hull_meV_per_atom": 105, "magnetic_order": "none"}, "notes_on_the_results": {"notes": ["No conductivity was calculated, since the Boltzmann equation needs every phonon to be real.", "There are imaginary modes at 1 of the 6 wavevectors that were calculated. The lowest calculated mode is 63i cm⁻¹ at the zone-boundary point q = (1, 0, 0) ≡ (0, 1, 0). It has 40% of its kinetic energy on O, 32% on Ca, 17% on Sc and 10% on In, and moves the atoms mostly along c. O moves furthest. So the crystal would distort at 0 K, unless zero-point motion prevents it. Heat can make such a structure stable, which harmonic phonons can't show."]}, "run_times": {"this_property": ["Our DFT code, r²SCAN single point (18 atoms, 80 k-points): 36 s on 4 vCPUs (Intel Xeon).", "Our DFT code, r²SCAN single point, 144 runs: from 5 s (18 atoms, 80 k-points) to 50 s (36 atoms, 40 k-points) on 16 vCPUs, summing to 42 min.", "Our DFT code, r²SCAN DFPT permittivity and Born charges with their ground state (18 atoms, 48 k-points, further k-points of its own for the field's response): 12 s on 16 vCPUs (AMD EPYC).", "phonopy, phonon spectrum and thermal properties from given force constants (18 atoms): 11 s on 4 vCPUs (Intel Xeon).", "phonopy, phonon density of states from given force constants (18 atoms): 5 s on 4 vCPUs (Intel Xeon).", "Together these used 11 vCPU-hours."]}}